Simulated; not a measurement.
{"formula": "Cs2CuPu3O12", "space_group": "P-1", "property": "electric field gradients and quadrupole couplings", "method": {"name": "r²SCAN+U (U = 1 eV on Pu)", "program": "dft", "known_error": "In our tests on 74 crystals, none a known magnet or with a U, 83 quadrupole couplings lay typically 10% from the measured ones, but small ones can be far off, and in four salts with nearly degenerate d orbitals Fe's Mössbauer splittings were mostly 1.6 to 3 times too large."}, "notes": ["The gradients are for atoms at rest. Vzz is the tensor's principal value of largest size. A coupling is the size of eQVzz/h, for the isotope's tabulated quadrupole moment Q (Stone, IAEA, INDC(NDS)-0833, 2021). A site's number counts its element's sites in the structure's order.", "Spin–orbit coupling is left out, which can move the gradients at and beside Pu. In our tests it moved some heavy elements' by next to nothing, and Bi's in Bi₂Se₃ by over half.", "The gradients are those of the magnetic state, whose order, uneven filling of the orbitals or slight distortion can give a site a gradient or an asymmetry that the structure's symmetry forbids. Where it makes a site's atoms differ, the largest is given. An NQR line leaves out the hyperfine field of that order, which would split it.", "The remaining notes are on the crystal's structure and ground state.", "With spin–orbit coupling a gap in r²SCAN+U is usually too narrow, so it needn't be nearer the real one than the gap without.", "r²SCAN+U can choose the wrong magnetic order, or give one to a crystal that really has none.", "With a U, an order of the f orbitals can distort a crystal far more than it really does."], "caution": "Some of these results are doubtful; see the notes after them.", "values": {"sites": {"Cs": {"Vzz_1e21_V_per_m2": -3.15, "asymmetry": 0.33, "isotope": "133Cs", "quadrupole_coupling_size_MHz": 0.261, "highest_NQR_line_MHz": 0.055}, "Cu": {"Vzz_1e21_V_per_m2": -15.8, "asymmetry": 0.13, "Vzz_axis": "at 89° to its shortest bond (to O)", "isotope": "63Cu", "quadrupole_coupling_size_MHz": 83.8, "highest_NQR_line_MHz": 42.0}, "Pu1": {"Vzz_1e21_V_per_m2": null}, "Pu2": {"Vzz_1e21_V_per_m2": null}, "Pu3": {"Vzz_1e21_V_per_m2": null}, "O1": {"Vzz_1e21_V_per_m2": 7.92, "asymmetry": 0.47, "isotope": "17O", "quadrupole_coupling_size_MHz": 4.9, "highest_NQR_line_MHz": 1.41}, "O2": {"Vzz_1e21_V_per_m2": 5.21, "asymmetry": 0.65, "isotope": "17O", "quadrupole_coupling_size_MHz": 3.23, "highest_NQR_line_MHz": 0.904}, "O3": {"Vzz_1e21_V_per_m2": 5.59, "asymmetry": 0.34, "isotope": "17O", "quadrupole_coupling_size_MHz": 3.46, "highest_NQR_line_MHz": 1.02}, "O4": {"Vzz_1e21_V_per_m2": 5.96, "asymmetry": 0.47, "isotope": "17O", "quadrupole_coupling_size_MHz": 3.69, "highest_NQR_line_MHz": 1.06}, "O5": {"Vzz_1e21_V_per_m2": 7.5, "asymmetry": 0.5, "isotope": "17O", "quadrupole_coupling_size_MHz": 4.64, "highest_NQR_line_MHz": 1.33}, "O6": {"Vzz_1e21_V_per_m2": 4.69, "asymmetry": 0.96, "isotope": "17O", "quadrupole_coupling_size_MHz": 2.9, "highest_NQR_line_MHz": 0.773}}}, "structure": {"cell": {"a": 7.213, "b": 7.305, "c": 7.607, "alpha": 64.37, "beta": 64.57, "gamma": 64.85}, "sites": [["Cs", "2i", 0.3777, 0.3755, 0.3689], ["Cu", "1a", 0, 0, 0], ["Pu", "1b", 0, 0, 0.5], ["Pu", "1c", 0, 0.5, 0], ["Pu", "1d", 0.5, 0, 0], ["O", "2i", 0.0403, 0.7015, 0.0631], ["O", "2i", 0.0655, 0.6935, 0.6732], ["O", "2i", 0.0827, 0.067, 0.6524], ["O", "2i", 0.3012, 0.355, 0.9493], ["O", "2i", 0.3012, 0.9329, 0.9545], ["O", "2i", 0.3376, 0.9297, 0.3012]], "relaxed_in": "r²SCAN+U (U = 1 eV on Pu)", "starting_structure": "a calculated one from the Alexandria database"}, "ground_state": {"method": "r²SCAN+U", "program": "dft", "energy_above_hull_meV_per_atom": 71, "magnetic_order": "ferromagnetic", "kind_of_order_is_decided_in_this_method": false}, "notes_on_the_results": {"notes": ["In 10²¹ V/m², Vzz comes out as +108 (asymmetry 0.21) at Pu1, −53.4 (asymmetry 0.20) at Pu2 and +35.7 (asymmetry 0.88) at Pu3. That isn't given as a value, since the f shell may be partly filled, and this calculation can't be relied on for which of its orbitals are filled.", "By Löwdin's projections, Cu's d orbitals hold 9.22 electrons, and dxy + dx²−y² − (dxz + dyz)/2 − dz² is −0.59, with z along the axis of Vzz. These counts move charge from anions to cations, so they compare only between sites with like neighbours, and to about 0.03 electron. A positive imbalance makes Vzz more positive, but uneven p orbitals, which aren't counted, often outweigh it.", "Where the asymmetry is near 1, Vzz's sign and axis say little.", "The remaining notes are on the crystal's structure and ground state.", "The crystal's relaxation began in space group R-3m with 18 atoms in the primitive cell, and didn't keep that symmetry.", "The ground state's moments on plutonium are the spins alone, without the orbital moments that spin–orbit coupling brings. The real moments on plutonium, and their order, may be quite different, or they may vanish.", "The magnetic order is undecided, since the lowest states are too close to rank with confidence.", "The electrons with a U may settle in several states, and this is the lowest that a search found in this cell.", "The crystal has moments on Cu, which has no U, and in our tests on such compounds the gap in r²SCAN+U was typically a third of HSE06's."]}, "run_times": {"this_property": ["r²SCAN+U single point with electric field gradients (18 atoms, 144 k-points, spin-polarised): 64 s on 16 vCPUs (AMD EPYC).", "r²SCAN+U single point (18 atoms, 144 k-points, spin-polarised): 2.8 min on 16 vCPUs (Intel Xeon).", "Together these used 62 vCPU-minutes."]}}